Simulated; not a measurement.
{"formula": "RbBO2", "space_group": "R-3c", "property": "relaxed structure and ground state", "method": {"name": "optB88-vdW", "program": "VASP 6.6.1", "in_general": "The crystal is relaxed with density functional theory in VASP, a plane-wave PAW code, using optB88-vdW, a nonlocal van der Waals functional, with spin. DFT starts from a learned potential's guess (PET-MAD or PET-OMat) where that lies near the starting structure, and from the starting structure too where the guess goes far. A few collinear magnetic orders are tried wherever a moment survives, and the relaxation keeps the starting symmetry unless such an order lowers it. All this is at 0 K, for perfectly ordered crystals, without zero-point energy, spin–orbit coupling or a Hubbard U. VASP gives the energies, forces and stresses, and our own optimiser moves the atoms and the cell, with the stress corrected for the finite cutoff."}, "values": {"volume_Å3_per_atom": 15.93, "density_g_per_cm3": 3.34, "formation_energy_eV_per_atom": -2.481, "band_gap_eV": 4.07, "least_direct_gap_eV": 4.07, "magnetic_order": "none"}, "structure": {"cell": {"a": 13.238, "c": 7.558}, "sites": [["Rb", "18e", 0.4395, 0, 0.25], ["B", "18e", 0.1099, 0, 0.25], ["O", "18e", 0.2097, 0, 0.25], ["O", "18e", 0.8949, 0, 0.25]], "relaxed_in": "optB88-vdW", "starting_structure": "a measured one from the Crystallography Open Database", "before_relaxation": {"space_group": "R-3c", "cell": {"a": 13.157, "c": 7.743}, "sites": [["Rb", "18e", 0.4382, 0, 0.25], ["B", "18e", 0.1092, 0, 0.25], ["O", "18e", 0.2091, 0, 0.25], ["O", "18e", 0.8954, 0, 0.25]]}}, "measured": ["Measured at an unlisted temperature: a = 13.157 Å and c = 7.743 Å (Schmid and Schnick, Acta Crystallographica C, 2004; COD 2014187). The relaxed volume is 1.2% smaller. In the measured cell, the relaxed fractional coordinates put every atom within 0.02 Å of its measured place."], "notes_on_the_results": {"notes": ["Relaxed RbBO₂: space group R-3c, 24 atoms in the primitive cell, 15.93 Å³ per atom, 3.34 g/cm³", "Neighbours: Rb has 7 O at 2.90 to 3.04 Å. B has 3 O (1 at 1.32 and 2 at 1.42 Å). O1 has 1 B at 1.32 Å and 5 Rb (2 at 2.90, 2 at 2.95 and 1 at 3.04 Å). O2 has 2 B at 1.42 Å (124° apart) and 2 Rb at 2.91 Å. The shortest Rb–B distance is 3.24 Å and Rb–Rb 3.50 Å.", "Formation energy: −2.481 eV per atom, from bcc Rb (space group Im-3m), α-rhombohedral B (space group R-3m) and O₂ molecules.", "Magnetism: no moments survive from a start with parallel spins.", "Band gap (optB88-vdW): 4.07 eV, direct, at Γ."]}, "run_times": {"this_calculation": ["The learned potential PET-MAD, first guess at the structure, which DFT may not use (24 atoms): 9 s on 4 vCPUs (AMD EPYC).", "VASP, optB88-vdW single point, 2 runs (24 atoms): 62 s (3×3×3 k-mesh, spin-polarised, light settings) and 2.0 min (4×4×4 k-mesh) on 32 vCPUs (AMD EPYC).", "The learned potential PET-OMat, finite-difference Hessian to precondition DFT's relaxation (24 atoms): 9 s on 4 vCPUs (Intel Xeon).", "VASP, optB88-vdW relaxation (24 atoms, 3×3×3 k-mesh, 4 steps): 3.8 min on 32 vCPUs (AMD EPYC).", "VASP, optB88-vdW single point with band energies (24 atoms, 3×3×3 k-mesh, bands at 47 k-points): 3.1 min on 32 vCPUs (AMD EPYC).", "Together these used 5.3 vCPU-hours."]}}